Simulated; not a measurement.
{"formula": "Na11Li5Ba14N6", "space_group": "F-43m", "property": "relaxed structure and formation energy", "method": {"name": "r²SCAN", "program": "dft", "known_error": "On alloys and other crystals with few anions or none in our tests, it missed measured formation enthalpies by 0.05 eV per atom and volumes by 1.5% on average. Its competing phases and elements may have used any of our builds. Put on one zero, their energies agreed within 0.13 meV per atom in nine of ten, but about one magnetic run in fifty ended in another state."}, "notes": ["The hull is built from a list of measured and predicted phases of these elements, in the same method. Most of those were relaxed by a learned potential and then loosely by DFT, which in a few left the potential's cell as it was.", "The states at the Fermi level are averaged over about 0.1 eV.", "A label such as Na1 counts that element's sites, in the structure's order.", "The formation energy is relative to bcc Na, bcc Li, bcc Ba and N₂ molecules.", "Our list of phases has no other structure of this formula, so none was compared."], "caution": "Some of these results are doubtful; see the notes after them.", "values": {"formation_energy_eV_per_atom": -0.301, "energy_above_hull_meV_per_atom": 31, "cohesive_energy_eV_per_atom": 2.44, "band_gap_eV": 0.0, "states_at_fermi_level_per_eV_per_atom": 0.46, "unenhanced_sommerfeld_coefficient_mJ_per_K2_per_mol_of_atoms": 1.09, "density_g_per_cm3": 2.68, "volume_Å3_per_atom": 39.47, "magnetic_order": "none", "dimensions_of_bonding": 3, "is_polar": false, "nearest_neighbours_Å": {"Ba–N": 2.46, "Li–N": 2.61, "Li–Li": 3.41, "Na–Li": 3.53, "Na–Na": 3.79, "Na–Ba": 3.86}, "neighbours": {"Na1": "6 Ba at 3.86 Å [octahedron]", "Na2": "6 Na (3 at 3.79 and 3 at 3.92 Å) and 6 Ba (3 at 4.40 and 3 at 4.42 Å) [icosahedron]", "Na3": "2 Li at 3.53 Å, 2 Na at 3.79 Å and 8 Ba (2 at 4.08, 2 at 4.23 and 4 at 4.50 Å)", "Li1": "6 N at 2.61 Å [LiN₆ octahedron]", "Li2": "3 Li at 3.41 Å and 3 Na at 3.53 Å", "Ba1": "3 N at 2.69 Å, 1 Li at 3.15 Å, 6 Ba (3 at 3.65 and 3 at 4.14 Å) and 6 Na (3 at 4.23 and 3 at 4.40 Å)", "Ba2": "3 N at 2.70 Å, 1 Li at 3.16 Å, 3 Ba at 3.65 Å and 3 Na at 4.08 Å", "Ba3": "1 N at 2.46 Å, 7 Na (1 at 3.86, 2 at 4.42 and 4 at 4.50 Å) and 4 Ba at 4.14 Å", "N": "5 Ba (1 at 2.46, 2 at 2.69 and 2 at 2.70 Å) and 1 Li at 2.61 Å"}, "lowest_mixture_of_other_formulas": [{"formula": "Na15Li8Ba12N6", "space_group": "R-3m", "share_of_atoms": 0.625, "formation_energy_eV_per_atom": -0.295, "structure_is_from": "the Materials Project"}, {"formula": "NaBa3N", "space_group": "P6_3/mmc", "share_of_atoms": 0.323, "formation_energy_eV_per_atom": -0.394, "structure_is_from": "the Materials Project"}, {"formula": "Na14LiBa14N6", "space_group": "Fm-3m", "share_of_atoms": 0.031, "formation_energy_eV_per_atom": -0.338, "structure_is_from": "the Materials Project"}, {"formula": "Li3N", "space_group": "P6/mmm", "share_of_atoms": 0.021, "formation_energy_eV_per_atom": -0.446, "structure_is_from": "the Materials Project"}], "energy_above_that_mixture_meV_per_atom": 31}, "structure": {"cell": {"a": 17.846}, "sites": [["Na", "4a", 0, 0, 0], ["Na", "16e", 0.1723, 0.1723, 0.1723], ["Na", "24g", 0.5093, 0.25, 0.25], ["Li", "4b", 0.5, 0.5, 0.5], ["Li", "16e", 0.8175, 0.8175, 0.8175], ["Ba", "16e", 0.3981, 0.3981, 0.3981], ["Ba", "16e", 0.6024, 0.6024, 0.6024], ["Ba", "24f", 0.2162, 0, 0], ["N", "24f", 0.354, 0, 0]], "relaxed_in": "r²SCAN", "before_relaxation": {"source": "a calculated one from the Materials Project", "space_group": "F-43m", "cell": {"a": 17.9}, "sites": [["Na", "4a", 0, 0, 0], ["Na", "16e", 0.1703, 0.1703, 0.1703], ["Na", "24g", 0.5104, 0.25, 0.25], ["Li", "4b", 0.5, 0.5, 0.5], ["Li", "16e", 0.857, 0.857, 0.857], ["Ba", "16e", 0.3976, 0.3976, 0.3976], ["Ba", "16e", 0.6032, 0.6032, 0.6032], ["Ba", "24f", 0.2146, 0, 0], ["N", "24f", 0.3546, 0, 0]]}}, "notes_on_the_results": {"notes": ["DFT reaches this structure both by itself and after a learned potential has taken the relaxation's first steps. No distortion of lower symmetry was looked for, except any that an order of spins or orbitals brings, so the crystal may be unstable against one.", "The crystal's relaxation moved far from the starting structure.", "Through its 6 N, Li1 shares faces with 8 Ba, and corners with 6 Ba. Through their 3 N, Ba1 and Ba2 each share a face with 1 Li, edges with 3 Ba, and corners with 6 Ba (Ba–N–Ba 107 to 146°). Through its 1 N, Ba3 shares corners with 1 Li and 4 Ba (Ba–N–Ba 107°). That count leaves out Na.", "The relaxed crystal is itself among the listed phases, one from the Materials Project, and the Materials Project or the COD lists a sample in its space group.", "No moments survive from a start with parallel spins. The first, coarse run had moments, which died in the relaxation."]}, "run_times": {"relaxation_and_ground_state": ["The learned potential PET-MAD, first guess at the structure, which DFT may not use (36 atoms): 13 s on 4 vCPUs (AMD EPYC).", "r²SCAN single point, 3 runs (36 atoms): from 38 s (3×3×3 k-mesh, light settings) to 84 s (2×2×2 k-mesh, spin-polarised) on 4 vCPUs (AMD EPYC), summing to 3.4 min.", "r²SCAN single point (36 atoms, 3×3×3 k-mesh, spin-polarised, light settings): 29 s on 16 vCPUs (AMD EPYC).", "r²SCAN relaxation, 5 runs (36 atoms): from 33 s (4×4×4 k-mesh, 3 steps) to 2.0 min (16 k-points, spin-polarised, 10 steps) on 16 vCPUs (AMD EPYC), summing to 7.2 min.", "r²SCAN single point with band energies (36 atoms, 4×4×4 k-mesh, bands at 20 k-points): 52 s on 16 vCPUs (AMD EPYC).", "Together these used 2.5 vCPU-hours."]}}